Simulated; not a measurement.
{"material": "amorphous SiO₂/largely crystalline HfO₂ with an oxide layer of 50% Ba and 50% V", "family": "dipole layers between amorphous silica and largely crystalline hafnia", "design": {"dopant": "Ba", "codopant": "V", "share": 50}, "added_cations_1e14_per_cm2": {"Ba": 3.63, "V": 3.63}, "method": "Learned potentials made this structure. NEP89 quenched the two films, and PET-MAD relaxed them, and then, with every mass set to 25 u, melted the middle of the stack at 5000 K, held it at 3200 K for 4.5 ps, cooled it to 1400 K in 9 ps and then to 100 K, and relaxed it. r²SCAN at 500 eV (PAW, Γ point, dipole correction) then relaxed it for up to 12 steps, towards 0.12 eV/Å. Atoms tagged 0 stayed where the potentials put them, and those tagged 2 moved as one body. The undoped stacks' and crystalline oxides' values were calculated beforehand in the DFT code, with the same PAW files. A threshold shift is the vacuum step of a blank, which is the same stack with a layer of HfO₂, less this stack's.", "check_against_measurements": "This method missed its check: for six elements, differences between mean shifts were 0.32 V off, where 0.25 was allowed and predicting no change gives 0.44. That supports a large change's direction, and not its size. The other quantities are unchecked. No measured shift was compared for Ba. No measured shift was compared for V.", "limits": "There is no silicon channel, gate metal or fixed charge, and the layer was put at the interface by hand. The potentials have no explicit long-range electrostatics. PET-MAD's energies favour large dipoles more than r²SCAN's do, so it probably exaggerates differences between layers. The slab's free faces can set its gap. The melt's height is fixed by an assumed volume for each oxide, which the added thickness mostly repeats.", "note": "This is one small glass. Its step scatters from glass to glass by 0.6 to 1.2 V, depending on the layer, so only the mean of many is a prediction. A state's shares are as the DFT code divides it among the atoms, and another division would give other shares.", "zero_of_the_shifts": "The blank only adds HfO₂ to HfO₂, which should shift nothing, yet its vacuum step lies 0.26 ± 0.05 V from that of the stack with no layer, for an unknown cause. So the zero of these shifts is unsure by about that much, and those from the blank were mostly more negative than the measured ones.", "threshold_shift_of_all_cells_V": {"mean": -0.621, "standard_error": 0.083, "cells": 127, "mean_from_the_stack_with_no_layer": -0.362}, "r2SCAN": {"vacuum_step_hafnia_less_silica_eV": -0.801, "slab_gap_eV": 1.362, "highest_filled_state_shares": {"Si": 0.04, "O": 0.93, "Hf": 0.0, "Ba": 0.02, "V": 0.01}, "lowest_empty_state_shares": {"Si": 0.0, "O": 0.24, "Hf": 0.03, "Ba": 0.0, "V": 0.73}, "threshold_shift_V": 0.18, "largest_force_left_eV_per_angstrom": 0.086, "dopants": {"Ba": {"effective_coordination_number": 4.72, "oxygen_bond_angstrom": 2.698, "share_of_its_oxygens_on_Si": 0.65, "share_of_its_oxygens_on_Hf": 0.35}, "V": {"effective_coordination_number": 3.94, "oxygen_bond_angstrom": 1.727, "share_of_its_oxygens_on_Si": 0.06, "share_of_its_oxygens_on_Hf": 0.76}}, "Si_O_Si_bridges": 44, "oxygens_on_one_Si": 8, "O_O_bonds": 0}, "structure_from_the_learned_potentials": {"cell_angstrom": [10.5, 10.5, 30.0], "elements": "Si O O Si Si O O O O Si O O O Si O Si O Si O O O O Si O Si Si Si Si O O Si O O O Si Si Si Si O O O O Si O O O Si O O O O O O O O Si O O O O O O O O O Si O Si O Si O Si O O O Hf O O Hf O Hf Hf Hf O O Hf Hf O Hf O O O Hf O Hf O O O O O Hf Hf O O Hf O Hf O O O O O O Hf Hf O O Hf O O O O O Hf O Hf O O O Hf O Hf O O O Hf Hf O O Hf O O O O O O O O O O O Ba O O O O O Ba V Ba V V O Ba O V", "tags": "0111101011101010110111000111001100110100100001010011111111011110001000012122112121212112222112111121222122111121111221221211222222122112121121211111111111111111111111", "positions_angstrom": [[6.169, 8.598, 8.491], [0.716, 0.211, 11.434], [9.739, 3.188, 9.658], [9.909, 10.056, 10.801], [6.129, 1.394, 15.234], [3.147, 6.063, 6.732], [2.92, 5.416, 10.936], [7.966, 6.501, 5.989], [5.459, 8.089, 9.868], [8.197, 8.114, 12.243], [7.544, 0.636, 15.578], [3.481, 0.656, 8.152], [6.057, 2.276, 13.925], [1.668, 5.991, 7.422], [6.579, 8.309, 12.269], [1.436, 3.488, 6.123], [2.116, 9.537, 13.194], [1.903, 0.5, 12.497], [7.749, 8.847, 8.682], [1.29, 4.315, 14.118], [5.137, 1.251, 10.158], [1.605, 7.678, 11.313], [9.06, 3.06, 6.469], [9.16, 4.525, 7.113], [2.323, 1.757, 8.339], [10.046, 4.099, 11.001], [4.183, 4.963, 11.829], [1.657, 6.297, 10.455], [2.502, 4.258, 5.11], [5.231, 5.897, 5.332], [8.885, 7.902, 9.373], [8.739, 4.353, 11.855], [0.892, 1.212, 8.861], [1.892, 6.64, 8.902], [5.383, 7.626, 11.433], [0.6, 2.952, 13.459], [6.396, 6.218, 6.476], [2.491, 8.042, 12.638], [6.425, 4.864, 7.413], [9.197, 1.808, 7.502], [8.793, 7.552, 13.582], [5.918, 7.503, 7.332], [6.14, 3.351, 6.836], [2.119, 2.193, 6.787], [5.834, 2.175, 7.906], [2.952, 2.697, 9.526], [3.899, 4.96, 5.759], [4.021, 8.116, 12.141], [10.445, 3.09, 5.528], [4.702, 3.563, 6.087], [2.115, 6.908, 13.715], [3.164, 1.137, 11.73], [0.293, 5.474, 10.57], [0.648, 3.199, 11.834], [5.41, 5.99, 11.546], [3.906, 2.168, 10.751], [4.629, 3.455, 11.396], [9.083, 0.723, 9.994], [7.493, 2.953, 5.954], [3.75, 4.886, 13.368], [8.423, 7.321, 10.811], [10.148, 8.879, 9.716], [1.503, 1.567, 13.638], [9.209, 6.753, 8.32], [0.376, 6.528, 6.502], [5.028, 0.92, 8.57], [8.884, 9.632, 11.995], [9.854, 1.72, 8.984], [5.696, 10.062, 8.07], [9.309, 6.097, 6.872], [1.32, 4.409, 7.483], [2.532, 5.453, 14.348], [7.324, 10.1, 23.072], [2.111, 0.938, 20.963], [2.071, 2.364, 24.838], [5.575, 3.736, 23.363], [8.927, 3.402, 21.234], [9.344, 8.263, 17.617], [3.826, 6.319, 24.466], [2.082, 8.703, 21.256], [2.074, 3.734, 23.365], [5.51, 9.888, 19.502], [9.074, 8.986, 23.365], [1.022, 1.732, 16.199], [5.577, 5.174, 24.889], [7.447, 1.906, 20.777], [0.372, 7.488, 20.706], [7.323, 7.574, 22.881], [0.326, 6.321, 24.466], [0.321, 7.573, 22.881], [9.074, 7.615, 24.838], [5.642, 0.93, 21.028], [2.219, 10.124, 19.274], [5.576, 10.424, 24.888], [8.842, 4.483, 19.264], [9.36, 3.065, 17.402], [5.544, 8.629, 21.218], [9.022, 8.596, 21.201], [2.071, 7.614, 24.84], [7.235, 8.52, 19.314], [2.073, 8.985, 23.367], [7.326, 6.32, 24.465], [3.819, 7.573, 22.882], [7.447, 3.02, 19.097], [0.324, 1.071, 24.463], [0.324, 10.098, 23.075], [0.404, 2.14, 20.776], [9.123, 6.183, 20.446], [7.22, 0.547, 19.056], [3.749, 8.741, 19.357], [0.32, 2.322, 22.879], [5.627, 3.534, 21.184], [9.254, 0.878, 20.573], [7.83, 1.676, 17.424], [7.359, 7.238, 20.793], [9.074, 10.424, 24.889], [3.818, 2.322, 22.879], [2.156, 4.754, 19.47], [0.326, 4.85, 23.076], [2.075, 10.423, 24.889], [2.164, 3.482, 21.159], [5.572, 2.366, 24.834], [6.825, 5.511, 19.381], [3.704, 7.417, 20.828], [2.077, 5.172, 24.89], [3.825, 1.072, 24.464], [9.072, 2.366, 24.834], [3.825, 4.849, 23.075], [5.572, 7.615, 24.837], [9.075, 3.736, 23.363], [4.715, 0.538, 15.324], [7.325, 1.072, 24.462], [3.824, 10.098, 23.075], [0.978, 1.396, 18.853], [3.965, 0.802, 19.166], [5.574, 8.986, 23.364], [3.891, 2.068, 20.735], [7.32, 2.325, 22.878], [1.987, 6.185, 20.958], [8.948, 9.708, 19.171], [9.076, 5.174, 24.889], [5.434, 9.559, 17.493], [7.325, 4.851, 23.073], [2.554, 9.975, 17.23], [0.409, 9.124, 19.457], [3.998, 3.618, 19.346], [3.974, 5.966, 19.331], [9.334, 0.343, 17.582], [9.634, 2.718, 14.009], [0.827, 6.444, 18.76], [1.734, 3.787, 17.641], [8.914, 5.183, 14.524], [6.118, 2.385, 16.585], [0.19, 6.806, 15.879], [8.936, 5.582, 17.525], [4.039, 8.374, 15.499], [5.431, 6.099, 21.297], [9.941, 9.695, 15.326], [10.164, 6.793, 17.427], [7.566, 2.106, 12.094], [4.117, 9.68, 16.399], [0.571, 2.506, 17.532], [3.038, 5.378, 15.815], [3.616, 3.006, 16.103], [0.232, 3.826, 19.585], [5.327, 4.937, 20.011]]}, "structure_after_r2SCAN": {"cell_angstrom": [10.5, 10.5, 30.0], "elements": "Si O O Si Si O O O O Si O O O Si O Si O Si O O O O Si O Si Si Si Si O O Si O O O Si Si Si Si O O O O Si O O O Si O O O O O O O O Si O O O O O O O O O Si O Si O Si O Si O O O Hf O O Hf O Hf Hf Hf O O Hf Hf O Hf O O O Hf O Hf O O O O O Hf Hf O O Hf O Hf O O O O O O Hf Hf O O Hf O O O O O Hf O Hf O O O Hf O Hf O O O Hf Hf O O Hf O O O O O O O O O O O Ba O O O O O Ba V Ba V V O Ba O V", "tags": "0111101011101010110111000111001100110100100001010011111111011110001000012122112121212112222112111121222122111121111221221211222222122112121121211111111111111111111111", "positions_angstrom": [[6.169, 8.598, 8.491], [0.625, 0.186, 11.515], [9.709, 3.192, 9.626], [9.849, 10.038, 10.819], [5.984, 1.046, 15.347], [3.147, 6.063, 6.732], [2.84, 5.351, 10.942], [7.966, 6.501, 5.989], [5.457, 8.09, 9.872], [8.154, 8.063, 12.238], [7.342, 0.21, 15.735], [3.481, 0.656, 8.152], [5.953, 1.838, 13.978], [1.668, 5.991, 7.422], [6.531, 8.204, 12.303], [1.436, 3.488, 6.123], [2.106, 9.499, 13.204], [1.863, 0.458, 12.519], [7.749, 8.847, 8.682], [1.227, 4.293, 14.064], [5.123, 1.249, 10.161], [1.551, 7.621, 11.352], [9.06, 3.06, 6.469], [9.16, 4.525, 7.113], [2.323, 1.757, 8.339], [9.992, 4.08, 10.982], [4.113, 4.927, 11.831], [1.608, 6.269, 10.451], [2.502, 4.258, 5.11], [5.231, 5.897, 5.332], [8.867, 7.888, 9.381], [8.683, 4.301, 11.844], [0.892, 1.212, 8.861], [1.892, 6.64, 8.902], [5.34, 7.57, 11.418], [0.564, 2.925, 13.418], [6.396, 6.218, 6.476], [2.452, 7.988, 12.669], [6.425, 4.864, 7.413], [9.197, 1.808, 7.502], [8.793, 7.502, 13.564], [5.918, 7.503, 7.332], [6.14, 3.351, 6.836], [2.119, 2.193, 6.787], [5.834, 2.175, 7.906], [2.952, 2.697, 9.522], [3.899, 4.96, 5.759], [3.972, 8.039, 12.13], [10.445, 3.09, 5.528], [4.702, 3.563, 6.087], [2.066, 6.876, 13.774], [3.1, 1.05, 11.671], [0.231, 5.46, 10.544], [0.598, 3.17, 11.796], [5.346, 5.932, 11.485], [3.866, 2.126, 10.76], [4.552, 3.396, 11.469], [9.075, 0.722, 9.993], [7.493, 2.953, 5.954], [3.725, 4.908, 13.382], [8.384, 7.283, 10.801], [10.126, 8.862, 9.744], [1.529, 1.588, 13.626], [9.209, 6.753, 8.32], [0.376, 6.528, 6.502], [5.028, 0.92, 8.57], [8.768, 9.602, 11.957], [9.854, 1.72, 8.984], [5.696, 10.062, 8.07], [9.309, 6.097, 6.872], [1.32, 4.409, 7.483], [2.479, 5.393, 14.373], [7.107, 9.519, 23.257], [1.88, 0.393, 21.109], [1.853, 1.783, 25.023], [5.357, 3.155, 23.548], [8.719, 2.863, 21.408], [9.148, 7.75, 17.83], [3.609, 5.738, 24.65], [1.868, 8.143, 21.454], [1.857, 3.153, 23.55], [5.297, 9.366, 19.671], [8.856, 8.405, 23.55], [0.823, 1.298, 16.301], [5.36, 4.593, 25.074], [7.224, 1.388, 20.945], [0.162, 6.982, 20.886], [7.105, 6.993, 23.066], [0.109, 5.74, 24.65], [0.104, 6.992, 23.066], [8.857, 7.034, 25.023], [5.426, 0.384, 21.202], [2.014, 9.622, 19.384], [5.359, 9.843, 25.073], [8.652, 3.969, 19.428], [9.19, 2.549, 17.602], [5.325, 8.073, 21.388], [8.806, 8.053, 21.385], [1.854, 7.033, 25.025], [7.02, 8.012, 19.498], [1.856, 8.404, 23.552], [7.109, 5.74, 24.649], [3.602, 6.992, 23.067], [7.246, 2.52, 19.27], [0.107, 0.49, 24.648], [0.107, 9.517, 23.26], [0.194, 1.608, 20.944], [8.922, 5.665, 20.603], [6.992, 0.048, 19.215], [3.524, 8.23, 19.534], [0.103, 1.741, 23.064], [5.427, 2.983, 21.363], [9.039, 0.357, 20.739], [7.62, 1.204, 17.592], [7.155, 6.715, 20.968], [8.857, 9.843, 25.074], [3.6, 1.741, 23.064], [1.953, 4.226, 19.676], [0.109, 4.269, 23.26], [1.858, 9.842, 25.074], [1.946, 2.927, 21.35], [5.354, 1.784, 25.019], [6.623, 4.994, 19.589], [3.484, 6.893, 21.009], [1.86, 4.592, 25.075], [3.607, 0.49, 24.648], [8.854, 1.784, 25.019], [3.607, 4.268, 23.26], [5.355, 7.034, 25.022], [8.857, 3.155, 23.548], [4.524, 0.276, 15.559], [7.108, 0.491, 24.646], [3.606, 9.517, 23.26], [0.796, 0.927, 18.974], [3.754, 0.294, 19.331], [5.356, 8.405, 23.549], [3.667, 1.525, 20.917], [7.102, 1.744, 23.063], [1.765, 5.647, 21.133], [8.73, 9.212, 19.342], [8.858, 4.593, 25.074], [5.198, 9.096, 17.638], [7.108, 4.27, 23.258], [2.341, 9.484, 17.348], [0.203, 8.647, 19.658], [3.787, 3.105, 19.555], [3.783, 5.448, 19.525], [9.103, -0.16, 17.754], [9.602, 2.664, 13.97], [0.651, 5.978, 18.92], [1.56, 3.361, 17.773], [8.785, 5.067, 14.48], [6.026, 2.093, 16.652], [0.009, 6.426, 16.031], [8.797, 5.072, 17.678], [3.915, 8.118, 15.484], [5.218, 5.546, 21.521], [9.86, 9.211, 15.566], [9.992, 6.304, 17.597], [7.535, 1.992, 12.169], [3.93, 9.329, 16.513], [0.412, 2.052, 17.664], [2.945, 5.198, 15.843], [3.476, 2.82, 16.14], [0.042, 3.316, 19.764], [5.123, 4.416, 20.227]]}, "run_times": ["melt and quench of 2 cells with the learned potential PET-MAD, 64 runs (166 atoms): 2,913 to 5,235 s each on 4 vCPUs (AMD EPYC, Intel Xeon).", "r²SCAN relaxation, 128 runs (166 atoms): 122 to 1,188 s each on 16 vCPUs (AMD EPYC, Intel Xeon).", "HSE06 single point, 4 runs (166 atoms): 581 to 1,053 s each on 16 vCPUs (AMD EPYC)."]}